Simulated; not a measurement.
{"formula": "Nb4SnC2P", "space_group": "P-6m2", "property": "surface energy and work function", "of": {"face": "(1 0 -1 0)", "terminations": ["Sn (out of Nb2Sn), with 2 Nb (out of Nb2P) at 0.95 Å and 2 C at 1.89 Å beneath it as cut", "P (out of Nb2P), with 2 Nb (out of Nb2Sn) at 0.95 Å and 2 C at 1.89 Å beneath it as cut"]}, "method": {"name": "r²SCAN on a slab", "program": "dft", "known_error": "In our r²SCAN tests, work functions were 0.2 eV too low on average and up to 0.7 (37 faces of 16 crystals), and five elements' mean surface energies within 21% of measurement; compounds' are untested."}, "notes": ["The surface stress is rough: in our test on one face of a metal, it went from 0.8 to 1.9 N/m with the mesh and the thickness.", "The cut isn't flat, but goes round some atoms.", "The cut breaks 28.8 Nb–Nb (2.98 to 3.28 Å), 9.6 Nb–C (2.19 to 2.25 Å), 4.8 Nb–P (2.56 Å), 4.8 Nb–Sn (3.00 Å) and 4.8 Sn–Sn (3.28 Å) bonds per nm², for the two new faces together.", "The slab's two sides differ, so its energy and stress are their means, and any pair of numbers is in the order of the terminations.", "The slab is bare and stoichiometric. A learned potential (PET-OMat) chose its cut and starting positions, from which r²SCAN relaxed it, with its middle held. A reconstruction may have been missed, and no other thickness was tried.", "The values leave out spin–orbit coupling.", "The remaining notes are on the crystal's structure and ground state.", "r²SCAN puts grey tin, the reference for Sn, about 0.1 eV per atom too far below white tin, the metal (against the real difference in Mehl et al., arXiv:2010.07168). So a metal's formation energy can be about 0.1 eV too high for each Sn atom, as our fit to measured intermetallics also finds, with a wide scatter. That changes its energy above the hull only where elemental Sn is a competing phase."], "values": {"mean_surface_energy_J_per_m2": 1.85, "work_function_eV": [3.75, 4.27], "mean_tensile_surface_stress_averaged_over_directions_N_per_m": 2.5, "outer_atoms_move_out_from_slab_middle_A": [{"Sn": -0.03}, {"P": 0.03}]}, "structure": {"cell": {"a": 3.281, "c": 12.711}, "sites": [["Nb", "2g", 0, 0, 0.364], ["Nb", "2h", "1/3", "2/3", 0.1834], ["Sn", "1a", 0, 0, 0], ["C", "2i", "2/3", "1/3", 0.2692], ["P", "1d", "1/3", "2/3", 0.5]], "relaxed_in": "r²SCAN", "starting_structure": "a calculated one from the Open Quantum Materials Database", "slab": {"atoms": 32, "thickness_A": 11.4, "surface_cell": {"a": 3.28, "b": 12.71, "gamma": 90.0}}}, "ground_state": {"method": "r²SCAN", "program": "dft", "energy_above_hull_meV_per_atom": 13, "magnetic_order": "none"}, "run_times": {"this_property": ["The learned potential PET-OMat, first guess at the structure, which DFT may not use (8 atoms): 11 s on 4 vCPUs (AMD EPYC).", "The learned potential PET-OMat, screening and relaxations of candidate slabs, 3 runs (at most 112 atoms): from 51 s (1 face) to 2.3 min (13 faces) on 16 vCPUs (Intel Xeon), summing to 4.2 min.", "r²SCAN relaxation in a fixed cell (8 atoms, 121 k-points, cell with vacuum, 5 steps): 17 s on 4 vCPUs (Intel Xeon).", "r²SCAN relaxation in a fixed cell, 2 runs (32 atoms, 33 k-points, cell with vacuum): 54 s (7 steps) and 76 s (6 steps) on 16 vCPUs.", "r²SCAN single point, 4 runs (8 atoms): from 26 s (289 k-points, cell with vacuum) to 3.5 min (2,040 k-points) on 4 vCPUs (Intel Xeon), summing to 6.5 min.", "r²SCAN single point, 2 runs (32 atoms, 85 k-points, cell with vacuum): 46 to 54 s each on 16 vCPUs (AMD EPYC).", "Together these used 2.6 vCPU-hours.", "These runs were for 3 cuts of its faces together."]}}